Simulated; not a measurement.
{"formula": "C", "crystal": "diamond", "space_group": "Fd-3m", "property": "how much a point defect lowers the lattice thermal conductivity", "of": {"defect": "Co on C's site", "site": "8a (0.125, 0.125, 0.125)", "charge": -2, "unpaired_electrons": 3, "guest's_distance_from_that_site_in_r²SCAN_Å": 0.0, "masses_amu": {"Co": 58.9, "C": 12.0}, "1e20_per_cm3_as_percent_of_the_atoms": 0.056}, "series": ["Defects on C's site in diamond, at a charge of −2, as scatterers of heat", "Co on C's site in diamond, at each charge, as a scatterer of heat", "Co on C's site in different crystals, at a charge of −2, as a scatterer of heat"], "method": {"programs": "VASP 6.6.1 for the forces, phono3py 4.13 for three-phonon scattering and the Boltzmann equation, FourPhonon 1.3 for four-phonon scattering, and our own scripts for the sum over the three lowest branches, isotope scattering (by Tamura's formula), relaxations, force constants and T-matrix", "steps": ["The defect's spin and starting structure were taken from a separate search of ours in VASP, among several structures. By that search's energies in r²SCAN, set against HSE06's band edges, this is its stable charge for Fermi levels from 4.75 to 5.3 eV above the valence-band top, in a gap of 5.3 eV.", "It was relaxed in r²SCAN in supercells of 64 and 216 sites, and from r²SCAN's structure in HSE06 and in PBEsol in 64, each at that method's own lattice constants, in a uniform background charge, with its spin held. Since one k-point can distort a defect in the small supercell, r²SCAN relaxed it there with 4 symmetric ones, and the force that one alone then leaves was taken out of the other two methods' relaxations. Its distances and stretching constants are given for the large supercell in r²SCAN, and for the small one in the other two. ", "In each of those, force constants were calculated for the guest and its first neighbours, and for any far-moved or spin-bearing atoms and their neighbours, by moves of ±0.02 Å, with symmetry used for equivalent atoms. In r²SCAN's small supercell that was done for the nearest 17 atoms, out to about the second neighbours, and every method takes the outer ones' part from there. HSE06 and PBEsol take the change from the small supercell to the large one from r²SCAN. Further out, to about 7 Å, the change in the force constants comes from the defect's strain and the pure crystal's third-order constants.", "Each phonon's rate of scattering is the T-matrix's, which holds to all orders for one defect in an endless crystal (after Mingo and others, 2010). It's averaged over the defect's orientations, multiplied by the concentration, and added to the phonon's other rates. A rate that is given for a frequency is a weighted mean over the phonons within about 12% of it, each scaled to it as the fourth power (or within about 20% and as the square, for the pure crystal's). So near a sharp resonance it can be far from the rate at that very frequency. Mass and bonds interfere, so their separate parts don't add up to the whole. A resonance here is a frequency at which one scattering channel's phase shift rises through an odd multiple of π/2, where that channel scatters as strongly as it can. It may be sharp or very broad, and is counted only if the shift goes on by at least 0.1π before it falls back. The shifts are found with the crystal's spectrum smoothed over about 0.2% of its highest frequency, so a resonance that needs a sharper feature of that spectrum, such as a flat band's edge, isn't counted. In 200 tests on coarser grids of frequencies and wavevectors, 96% gave the same result within 3%. In the others the lowest resonance moved by up to 60%, or was found on only one grid.", "The pure crystal was relaxed in each method, at 0 K and with no thermal expansion. HSE06's was relaxed in r²SCAN with the hybrid's change in the forces and stress added, as found in a supercell of 64 atoms.", "Its harmonic force constants come from moving each atom by ±0.02 Å, in r²SCAN in a supercell of 216 atoms. HSE06's and PBEsol's are those, plus the method's own difference from r²SCAN in 64 atoms. Each supercell has one k-point, away from Γ, and a cutoff of 420 eV.", "Its third- and fourth-order constants were fitted to the forces in small, randomly shaken supercells, in r²SCAN and in PBEsol. HSE06 has no fit of its own. It takes r²SCAN's, with the third order multiplied by 1.06, the ratio of the two methods' cubic forces in one shaken supercell.", "The conductivity is the lattice's alone, with three-phonon, four-phonon and natural isotope scattering, and is a mean over directions unless one is named. Relaxation times were summed over a mesh of 29,791 wavevectors, except in the three lowest branches, which our own script summed over 6,000 distinct ones that crowd towards Γ. There the three- and four-phonon rates are interpolated, with the three-phonon ones near Γ calculated on meshes two and four times as fine. For longer waves than were calculated, both are taken to fall as the square of the frequency. What the full solution of the Boltzmann equation adds to the relaxation times' result was taken from a mesh of 9,261 wavevectors, and the tunnelling between branches was added."], "known_error": "This method missed our pass mark against measurements at 300 K. For 11 impurities that give few free carriers, r²SCAN's added thermal resistivity is typically off by a factor of 1.6, either way, where the mark was 1.5. The worst three are off by 2.5 to 3, and the conductivity itself typically by 22%. Of 21 pairs of their samples that differ clearly, 15 are in the right order. A twelfth impurity gave no result. It's much worse for dopants that give free carriers. For five in Si, 3C-SiC and GaN, the measured added resistivity is typically four times r²SCAN's, and can be far more, probably because the carriers' own scattering is left out. So these values aren't those of a crystal with that many free carriers. The change in the force constants is cut off beyond the nearest atoms, in every method alike. Against r²SCAN's own forces for a frozen sound wave, on ten dopants, that put the bonds' part of the scattering off by about 10% in the middle of the acoustic band, and by a typical factor of 1.5 (2.7 at worst) at the lowest frequencies tested, either way. Against published calculations of 12 defects, r²SCAN's added resistivity is within 40% for nine. For three shallow dopants it's about two to four times smaller than theirs, which we haven't explained."}, "results": {"r²SCAN": {"mean_conductivity_at_300_K_without_free_carriers_W_per_m_K": {"pure": 2250, "1e17 per cm³": 2230, "1e18 per cm³": 2080, "1e19 per cm³": 1430, "1e20 per cm³": 536, "1e21 per cm³": 169}, "defects_per_cm3_that_lower_it_by": {"a tenth": 1.4e+18, "half": 2e+19}, "with_1e20_defects_per_cm3": {"fall_at_300_K_percent": 76, "added_thermal_resistivity_at_300_K_m_K_per_kW": 1.4, "conductivity_at_300_K_with_part_of_the_scattering_W_per_m_K": {"the change of mass alone": 611, "the change of the bonds alone": 850}, "other_conductivities_W_per_m_K": {"at 200 K": {"pure": 4770, "with_defects": 909}, "at 400 K": {"pure": 1540, "with_defects": 462}, "at 600 K": {"pure": 964, "with_defects": 401}, "with boundaries that limit free paths to 20 nm, at 300 K": {"pure": 77.9, "with_defects": 61.6}, "with boundaries that limit free paths to 100 nm, at 300 K": {"pure": 314, "with_defects": 161}, "with boundaries that limit free paths to 1000 nm, at 300 K": {"pure": 1220, "with_defects": 302}}, "below_which_half_of_the_heat_is_carried_by_relaxation_times_at_300_K": {"frequency_THz": {"pure": 14}, "free_path_nm": {"pure": 500}}, "mean_scattering_rates_of_phonons_at_300_K_per_ns": {"4 THz": {"by_the_defects": 1.3, "by_their_mass_alone": 0.83, "by_their_bonds_alone": 0.2, "in_the_pure_crystal": 4.3}, "6 THz": {"by_the_defects": 16, "by_their_mass_alone": 6.3, "by_their_bonds_alone": 1.0, "in_the_pure_crystal": 8.7}, "8 THz": {"by_the_defects": 570, "by_their_mass_alone": 42, "by_their_bonds_alone": 3.6, "in_the_pure_crystal": 13}, "12 THz": {"by_the_defects": 79, "by_their_mass_alone": 350, "by_their_bonds_alone": 33, "in_the_pure_crystal": 19}, "16 THz": {"by_the_defects": 130, "by_their_mass_alone": 86, "by_their_bonds_alone": 210, "in_the_pure_crystal": 21}, "24 THz": {"by_the_defects": 110, "by_their_mass_alone": 74, "by_their_bonds_alone": 100, "in_the_pure_crystal": 40}}}, "lowest_resonance": {"frequency_THz": 8.3}, "the_guest's_neighbours": [{"to": "4 C", "distance_Å": 1.77, "stretching_constant_eV_per_Å2": 23.8}], "C's_neighbours_in_the_pure_crystal": [{"to": "4 C", "distance_Å": 1.54, "stretching_constant_eV_per_Å2": 13.8}], "principal_stiffnesses_against_moving_that_atom_alone_eV_per_Å2": {"Co": [39.5, 39.5, 39.5], "C in the pure crystal": [46.2, 46.2, 46.2]}}, "HSE06": {"mean_conductivity_at_300_K_without_free_carriers_W_per_m_K": {"pure": 2510, "1e17 per cm³": 2490, "1e18 per cm³": 2300, "1e19 per cm³": 1570, "1e20 per cm³": 588, "1e21 per cm³": 185}, "defects_per_cm3_that_lower_it_by": {"a tenth": 1.3e+18, "half": 1.9e+19}, "with_1e20_defects_per_cm3": {"fall_at_300_K_percent": 77, "added_thermal_resistivity_at_300_K_m_K_per_kW": 1.3, "conductivity_at_300_K_with_part_of_the_scattering_W_per_m_K": {"the change of mass alone": 675, "the change of the bonds alone": 947}, "other_conductivities_W_per_m_K": {"at 200 K": {"pure": 5440, "with_defects": 1000}, "at 400 K": {"pure": 1700, "with_defects": 503}, "at 600 K": {"pure": 1060, "with_defects": 438}, "with boundaries that limit free paths to 20 nm, at 300 K": {"pure": 79.3, "with_defects": 62.9}, "with boundaries that limit free paths to 100 nm, at 300 K": {"pure": 323, "with_defects": 166}, "with boundaries that limit free paths to 1000 nm, at 300 K": {"pure": 1300, "with_defects": 314}}, "below_which_half_of_the_heat_is_carried_by_relaxation_times_at_300_K": {"frequency_THz": {"pure": 14}, "free_path_nm": {"pure": 580}}, "mean_scattering_rates_of_phonons_at_300_K_per_ns": {"4 THz": {"by_the_defects": 1.2, "by_their_mass_alone": 0.78, "by_their_bonds_alone": 0.2, "in_the_pure_crystal": 3.3}, "6 THz": {"by_the_defects": 16, "by_their_mass_alone": 5.9, "by_their_bonds_alone": 1.1, "in_the_pure_crystal": 6.9}, "8 THz": {"by_the_defects": 550, "by_their_mass_alone": 38, "by_their_bonds_alone": 3.8, "in_the_pure_crystal": 11}, "12 THz": {"by_the_defects": 81, "by_their_mass_alone": 370, "by_their_bonds_alone": 34, "in_the_pure_crystal": 17}, "16 THz": {"by_the_defects": 130, "by_their_mass_alone": 91, "by_their_bonds_alone": 210, "in_the_pure_crystal": 19}, "24 THz": {"by_the_defects": 120, "by_their_mass_alone": 74, "by_their_bonds_alone": 110, "in_the_pure_crystal": 38}}}, "lowest_resonance": {"frequency_THz": 8.3}, "the_guest's_neighbours": [{"to": "4 C", "distance_Å": 1.76, "stretching_constant_eV_per_Å2": 25.5}], "C's_neighbours_in_the_pure_crystal": [{"to": "4 C", "distance_Å": 1.53, "stretching_constant_eV_per_Å2": 15.6}], "principal_stiffnesses_against_moving_that_atom_alone_eV_per_Å2": {"Co": [40.1, 40.6, 40.6], "C in the pure crystal": [48.9, 48.9, 48.9]}}, "PBEsol": {"mean_conductivity_at_300_K_without_free_carriers_W_per_m_K": {"pure": 2220, "1e17 per cm³": 2200, "1e18 per cm³": 2050, "1e19 per cm³": 1430, "1e20 per cm³": 540, "1e21 per cm³": 167}, "defects_per_cm3_that_lower_it_by": {"a tenth": 1.4e+18, "half": 2.1e+19}, "with_1e20_defects_per_cm3": {"fall_at_300_K_percent": 76, "added_thermal_resistivity_at_300_K_m_K_per_kW": 1.4, "conductivity_at_300_K_with_part_of_the_scattering_W_per_m_K": {"the change of mass alone": 617, "the change of the bonds alone": 841}, "other_conductivities_W_per_m_K": {"at 200 K": {"pure": 4770, "with_defects": 906}, "at 400 K": {"pure": 1510, "with_defects": 466}, "at 600 K": {"pure": 934, "with_defects": 401}, "with boundaries that limit free paths to 20 nm, at 300 K": {"pure": 79.5, "with_defects": 63.1}, "with boundaries that limit free paths to 100 nm, at 300 K": {"pure": 319, "with_defects": 166}, "with boundaries that limit free paths to 1000 nm, at 300 K": {"pure": 1210, "with_defects": 309}}, "below_which_half_of_the_heat_is_carried_by_relaxation_times_at_300_K": {"frequency_THz": {"pure": 14}, "free_path_nm": {"pure": 490}}, "mean_scattering_rates_of_phonons_at_300_K_per_ns": {"4 THz": {"by_the_defects": 1.5, "by_their_mass_alone": 0.89, "by_their_bonds_alone": 0.22, "in_the_pure_crystal": 4.1}, "6 THz": {"by_the_defects": 23, "by_their_mass_alone": 6.9, "by_their_bonds_alone": 1.2, "in_the_pure_crystal": 8.2}, "8 THz": {"by_the_defects": 690, "by_their_mass_alone": 49, "by_their_bonds_alone": 4.2, "in_the_pure_crystal": 13}, "12 THz": {"by_the_defects": 69, "by_their_mass_alone": 310, "by_their_bonds_alone": 53, "in_the_pure_crystal": 19}, "16 THz": {"by_the_defects": 140, "by_their_mass_alone": 80, "by_their_bonds_alone": 190, "in_the_pure_crystal": 22}, "24 THz": {"by_the_defects": 110, "by_their_mass_alone": 77, "by_their_bonds_alone": 97, "in_the_pure_crystal": 42}}}, "lowest_resonance": {"frequency_THz": 7.9}, "the_guest's_neighbours": [{"to": "4 C", "distance_Å": 1.76, "stretching_constant_eV_per_Å2": 24.3}], "C's_neighbours_in_the_pure_crystal": [{"to": "4 C", "distance_Å": 1.54, "stretching_constant_eV_per_Å2": 14.2}], "principal_stiffnesses_against_moving_that_atom_alone_eV_per_Å2": {"Co": [37.7, 37.7, 38.2], "C in the pure crystal": [45.1, 45.1, 45.1]}}}, "agreement": "At 300 K, 1e20 of these defects per cm³ lower the mean conductivity by 76% in r²SCAN, 77% in HSE06 and 76% in PBEsol. So the methods agree closely on the added resistivity, whose largest value is 1.09 times the smallest. Beside that of the C that it replaces, the guest's mean stiffness is 15% lower in r²SCAN, 17% lower in HSE06 and 16% lower in PBEsol. In every method the change of mass alone scatters more than that of the bonds. The lowest resonance is at 8.3 THz in r²SCAN, 8.3 THz in HSE06 and 7.9 THz in PBEsol.", "structure": {"host": {"cell_in_Å": {"r²SCAN": {"a": 3.561}, "HSE06": {"a": 3.543}, "PBEsol": {"a": 3.555}}, "sites_in_r²SCAN": [["C", "8a", 0.125, 0.125, 0.125]], "origin_choice": 2, "starting_structure": "a measured one from the Crystallography Open Database"}, "the_guest's_place_in_r²SCAN_as_fractions_of_the_cell": [0.125, 0.125, 0.125], "nearby_atoms_in_r²SCAN_in_Å_from_the_guest_with_x_along_a_and_y_in_the_plane_of_a_and_b": [["Co", 0.0, 0.0, 0.0], ["C", 1.02, -1.02, 1.02], ["C", 1.02, 1.02, -1.02], ["C", -1.02, 1.02, 1.02], ["C", -1.02, -1.02, -1.02], ["C", -0.02, 1.81, 1.81], ["C", -0.02, -1.81, -1.81], ["C", -1.81, -1.81, -0.02], ["C", -1.81, 0.02, 1.81], ["C", 1.81, 1.81, -0.02], ["C", 1.81, 0.02, -1.81], ["C", 0.02, 1.81, -1.81], ["C", -1.81, -0.02, -1.81], ["C", -1.81, 1.81, 0.02], ["C", 0.02, -1.81, 1.81], ["C", 1.81, -1.81, 0.02], ["C", 1.81, -0.02, 1.81]]}, "notes": {"on all the methods": ["These values are for this defect alone, spread at random, with no clusters or precipitates. The higher concentrations may be far more than the crystal can dissolve.", "A charged defect comes with free carriers or with other defects that balance its charge, and their own scattering is left out, as is any heat that carriers conduct. For a shallow dopant, the free carriers can scatter more than the dopant does.", "Scattering by the defect's spin, or by its hopping between equivalent distortions, is left out.", "In r²SCAN the defect has less symmetry in the small supercell than in the large one. So where HSE06 and PBEsol split neighbours or stiffnesses that are alike in r²SCAN, that's probably their small supercell's doing.", "Spin–orbit coupling is left out.", "In r²SCAN, the added resistivity at 1e20 per cm³ changes by 1% without the finest mesh of wavevectors, by relaxation times, and by 0.7% if the second neighbours' own force constants come from the strain alone.", "In the small supercell, one k-point leaves a force of up to 0.23 eV/Å in r²SCAN on the structure that was relaxed with several. So the defect feels its periodic images strongly there, and the other methods' differences from r²SCAN are less sure.", "The pure crystal's own force constants and scattering rates were calculated once beforehand, in 65 core-hours, which the runs below leave out.", "VASP prints its BRMIX warning once in a charged cell's first, rough run, since that starts from neutral atoms' density. That one is harmless."]}, "run_times": ["r²SCAN relaxation in VASP, 2 runs (64 to 216 atoms): 238 to 663 s each on 32 vCPUs (AMD EPYC, Intel Xeon).", "r²SCAN relaxation in VASP (64 atoms): 69 s on 16 vCPUs (AMD EPYC).", "r²SCAN force constants in VASP (64 atoms): 1,200 s on 16 vCPUs (Intel Xeon).", "the change in the force constants, and the supercell's stability, 4 runs: 1 to 2 s each on 4 vCPUs (AMD EPYC, Intel Xeon).", "r²SCAN force constants in VASP, 2 runs (216 atoms): 939 to 1,201 s each on 32 vCPUs (AMD EPYC, Intel Xeon).", "the T-matrix, and the Boltzmann equation in phono3py, 3 runs: 281 to 460 s each on 16 vCPUs (Intel Xeon).", "the scattering's phase shifts, for any resonances, 3 runs: 93 to 122 s each on 16 vCPUs (AMD EPYC).", "HSE06 relaxation in VASP (64 atoms): 454 s on 16 vCPUs (AMD EPYC).", "HSE06 single point, with the orbitals' phases, in VASP (64 atoms): 193 s on 16 vCPUs (AMD EPYC).", "HSE06 force constants in VASP (64 atoms): 1,528 s on 16 vCPUs (Intel Xeon).", "PBEsol relaxation in VASP (64 atoms): 62 s on 16 vCPUs (Intel Xeon).", "PBEsol force constants in VASP (64 atoms): 237 s on 16 vCPUs (Intel Xeon)."]}